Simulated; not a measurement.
{"formula": "Mg", "space_group": "P6_3/mmc", "property": "the elastic constants, and the bulk, shear and Young's moduli", "method": {"name": "small strains, starting from the crystal as relaxed in MS2", "program": "VASP 6.6.1", "run_in": "MS2", "as_run": ["VASP strained the relaxed crystal, in MS2."], "in_general": "The cell is strained slightly along each independent direction, its atoms are relaxed, and the elastic constants are read from the stresses, in the ground state's own method and magnetic order. The moduli are Hill's means for a dense polycrystal at 0 K. They say how a perfect crystal gives at first, and nothing of when it yields or breaks. Our DFT code, VASP or ABINIT gives the forces and stresses, and our own scripts fit the constants to them. Outside our DFT code they also relax the atoms, and they correct VASP's stress for its cutoff."}, "notes": ["VASP strained the relaxed crystal, in MS2."], "structure": {"cell": {"a": 3.153, "c": 5.228}, "sites": [["Mg", "2c", "1/3", "2/3", 0.25]], "relaxed_in": "MS2", "starting_structure": "a measured one from the Crystallography Open Database"}, "values": {"bulk_modulus_in_GPa": 39, "shear_modulus_in_GPa": 24, "Young's_modulus_in_GPa": 59}, "notes_on_the_results": {"notes": ["Elastic constants in GPa (atoms relaxed under strains of about 2%, x along a and y in the plane of a and b): C₁₁ = 76.4, C₁₂ = 27.0, C₁₃ = 21.9, C₃₃ = 62.5, C₄₄ = 22.8.", "A polycrystal, by Hill's mean: bulk modulus 39.4 GPa, shear modulus 23.6 GPa, Young's modulus 59.1 GPa, Poisson's ratio 0.25."]}, "run_times": {"this_calculation": ["The learned potential PET-OMat, finite-difference Hessian to precondition DFT's relaxation, 4 runs (2 atoms): 1 to 10 s each on 4 vCPUs (Intel Xeon), summing to 21 s.", "VASP, MS2 relaxation in a fixed cell for the elastic constants, 2 runs (2 atoms, 10,816 k-points, 1 step): 28 to 37 s each on 16 vCPUs (AMD EPYC).", "VASP, MS2 relaxation in a fixed cell for the elastic constants, 2 runs (2 atoms, 10,816 k-points, 2 steps): 2.4 to 3.5 min each on 32 vCPUs (AMD EPYC).", "Together these used 3.5 vCPU-hours."]}}